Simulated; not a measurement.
{"formula": "CaAl4O7", "space_group": "C2/c", "property": "electric field gradients and quadrupole couplings", "method": {"name": "r²SCAN", "program": "dft", "known_error": "In our tests on 74 crystals, 83 quadrupole couplings of various elements lay typically 10% from the measured ones, and within 25% four times in five, though small ones can be far off."}, "notes": ["The gradients are for atoms at rest. Vzz is the tensor's principal value of largest size. A coupling is the size of eQVzz/h, for the isotope's tabulated quadrupole moment Q (Stone, IAEA, INDC(NDS)-0833, 2021). A site's number counts its element's sites in the structure's order.", "The remaining notes are on the crystal's structure and ground state.", "A crystal with this formula and space group has been made, but this one began from another, predicted structure, and needn't have the same arrangement of atoms.", "The gap in r²SCAN is typically 20 to 30% too narrow, by our tests."], "caution": "Some of these results are doubtful; see the notes after them.", "structure": {"cell": {"a": 12.647, "b": 9.104, "c": 5.207, "beta": 98.29}, "sites": [["Ca", "4e", 0, 0.1456, 0.25], ["Al", "8f", 0.1099, 0.4414, 0.5077], ["Al", "8f", 0.1704, 0.0938, 0.7213], ["O", "4e", 0, 0.4954, 0.25], ["O", "8f", 0.1147, 0.041, -0.0057], ["O", "8f", 0.1167, 0.2557, 0.5839], ["O", "8f", 0.1908, 0.4416, 0.2343]], "relaxed_in": "r²SCAN", "starting_structure": "a calculated one from the Open Quantum Materials Database"}, "values": {"sites": {"Ca": {"Vzz_1e21_V_per_m2": 3.41, "asymmetry": 0.95, "isotope": "43Ca", "quadrupole_coupling_size_MHz": 3.36, "highest_NQR_line_MHz": 0.651}, "Al1": {"Vzz_1e21_V_per_m2": 2.02, "asymmetry": 0.46, "Vzz_axis": "at 85° to its shortest bond (to O)", "isotope": "27Al", "quadrupole_coupling_size_MHz": 7.15, "highest_NQR_line_MHz": 2.06}, "Al2": {"Vzz_1e21_V_per_m2": 1.56, "asymmetry": 0.84, "Vzz_axis": "towards a neighbouring O", "isotope": "27Al", "quadrupole_coupling_size_MHz": 5.54, "highest_NQR_line_MHz": 1.5}, "O1": {"Vzz_1e21_V_per_m2": 2.75, "asymmetry": 0.62, "isotope": "17O", "quadrupole_coupling_size_MHz": 1.7, "highest_NQR_line_MHz": 0.479}, "O2": {"Vzz_1e21_V_per_m2": 2.39, "asymmetry": 0.54, "isotope": "17O", "quadrupole_coupling_size_MHz": 1.48, "highest_NQR_line_MHz": 0.423}, "O3": {"Vzz_1e21_V_per_m2": 4.48, "asymmetry": 0.58, "isotope": "17O", "quadrupole_coupling_size_MHz": 2.77, "highest_NQR_line_MHz": 0.786}, "O4": {"Vzz_1e21_V_per_m2": -3.85, "asymmetry": 0.5, "isotope": "17O", "quadrupole_coupling_size_MHz": 2.39, "highest_NQR_line_MHz": 0.685}}}, "ground_state": {"method": "r²SCAN", "program": "dft", "energy_above_hull_meV_per_atom": 52, "magnetic_order": "none"}, "notes_on_the_results": {"notes": ["By Löwdin's projections, Al1's p orbital along the axis of Vzz holds 0.39 electrons, and the two across it 0.40 each on average; Al2's p orbital along the axis of Vzz holds 0.38 electrons, and the two across it 0.40 each on average. These counts move charge from anions to cations, so they compare only between sites with like neighbours, and to about 0.03 electron. In our tests an imbalance of under 0.2 electron followed the gradient poorly.", "Where the asymmetry is near 1, Vzz's sign and axis say little.", "The remaining notes are on the crystal's structure and ground state.", "Another structure of this formula, a measured one (COD 3500014) in space group C2/c too but with its atoms arranged differently, lies 49 meV per atom below the crystal."]}, "run_times": {"this_property": ["r²SCAN single point with electric field gradients (24 atoms, 147 k-points): 6 s on 16 vCPUs (AMD EPYC).", "r²SCAN single point (24 atoms, 147 k-points): 11 s on 16 vCPUs (AMD EPYC).", "Together these used 4.5 vCPU-minutes."]}}